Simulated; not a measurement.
{"formula": "SrCa19", "space_group": "P4/mmm", "property": "surface energy and work function", "of": {"face": "(0 0 1)", "terminations": ["2 Ca, with 2 Ca at 2.77 Å, 2 Ca at 5.54 Å, 2 Ca at 8.31 Å, 2 Ca at 11.08 Å, 2 Ca at 13.85 Å, 2 Ca at 16.62 Å, 2 Ca at 19.39 Å and 2 Ca at 22.17 Å beneath it as cut", "SrCa, with 2 Ca at 2.92 Å beneath it as cut"]}, "method": {"name": "r²SCAN on a slab", "program": "dft", "known_error": "In our r²SCAN tests, work functions were 0.2 eV too low on average and up to 0.7 (37 faces of 16 crystals), and five elements' mean surface energies within 21% of measurement; compounds' are untested."}, "notes": ["The surface stress is rough: in our test on one face of a metal, it went from 0.8 to 1.9 N/m with the mesh and the thickness.", "The cut breaks 12.8 Ca–Ca (4.04 Å) and 12.8 Sr–Ca (4.04 Å) bonds per nm², for the two new faces together.", "The slab's two sides differ, so its energy and stress are their means, and any pair of numbers is in the order of the terminations.", "The slab is bare and stoichiometric. A learned potential (PET-OMat) chose its cut and starting positions, from which r²SCAN relaxed it, with its middle held. A reconstruction may have been missed, and no other thickness was tried."], "values": {"mean_surface_energy_J_per_m2": 0.46, "work_function_eV": [2.79, 2.65], "mean_tensile_surface_stress_averaged_over_directions_N_per_m": 0.2, "outer_atoms_move_out_from_slab_middle_A": [{"Ca": -0.09}, {"Sr": 0.07, "Ca": -0.27}]}, "structure": {"cell": {"a": 5.591, "c": 28.009}, "sites": [["Sr", "1a", 0, 0, 0], ["Ca", "1c", 0.5, 0.5, 0], ["Ca", "2e", 0, 0.5, 0.5], ["Ca", "2g", 0, 0, 0.2031], ["Ca", "2g", 0, 0, 0.4011], ["Ca", "2h", 0.5, 0.5, 0.2035], ["Ca", "2h", 0.5, 0.5, 0.401], ["Ca", "4i", 0, 0.5, 0.1043], ["Ca", "4i", 0, 0.5, 0.3022]], "relaxed_in": "r²SCAN", "starting_structure": "a guess, made by putting other elements into another crystal's structure, and relaxing or resizing it with learned potentials", "slab": {"atoms": 20, "thickness_A": 28.0, "surface_cell": {"a": 5.59, "b": 5.59, "gamma": 90.0}}}, "ground_state": {"method": "r²SCAN", "program": "dft", "energy_above_hull_meV_per_atom": 3, "magnetic_order": "none"}, "notes_on_the_results": {"notes": ["Another cut of this face gives 0.49 J/m², as the mean of its two sides."]}, "run_times": {"this_property": ["The learned potential PET-OMat, first guess at the structure, which DFT may not use (20 atoms): 9 s on 4 vCPUs (AMD EPYC).", "The learned potential PET-OMat, screening and relaxations of candidate slabs, 4 runs: from 26 s (at most 112 atoms, 1 face) to 95 s (at most 112 atoms, 14 faces) on 16 vCPUs (Intel Xeon), summing to 3.5 min.", "r²SCAN relaxation in a fixed cell, 4 runs (cell with vacuum, 4 steps): from 19 s (20 atoms, 49 k-points) to 3.0 min (80 atoms, 10 k-points) on 16 vCPUs, summing to 6.6 min.", "r²SCAN single point, 7 runs: from 30 s (20 atoms, 300 k-points) to 6.2 min (80 atoms, 14 k-points, cell with vacuum) on 16 vCPUs (Intel Xeon), summing to 13 min.", "Together these used 6.2 vCPU-hours.", "These runs were for 4 cuts of its faces together."]}}